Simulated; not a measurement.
{"formula": "Y6Ag5", "space_group": "Immm", "property": "electric field gradients and quadrupole couplings", "method": {"name": "r²SCAN", "program": "dft", "known_error": "In our tests on 74 crystals, 83 quadrupole couplings of various elements lay typically 10% from the measured ones, and within 25% four times in five, though small ones can be far off."}, "notes": ["The gradients are for atoms at rest. Vzz is the tensor's principal value of largest size. A site's number counts its element's sites in the structure's order."], "caution": "Some of these results are doubtful; see the notes after them.", "values": {"sites": {"Y1": {"Vzz_1e21_V_per_m2": -3.76, "asymmetry": 1.0}, "Y2": {"Vzz_1e21_V_per_m2": 3.99, "asymmetry": 0.2}, "Ag1": {"Vzz_1e21_V_per_m2": -4.7, "asymmetry": 0.88, "Vzz_axis": "along b"}, "Ag2": {"Vzz_1e21_V_per_m2": 1.17, "asymmetry": 0.02, "Vzz_axis": "along b"}, "Ag3": {"Vzz_1e21_V_per_m2": -1.67, "asymmetry": 0.36, "Vzz_axis": "along c"}}}, "structure": {"cell": {"a": 5.078, "b": 7.245, "c": 15.199}, "sites": [["Y", "4g", 0, 0.2519, 0], ["Y", "8l", 0, 0.2481, 0.3366], ["Ag", "2b", 0, 0.5, 0.5], ["Ag", "4i", 0, 0, 0.1702], ["Ag", "4j", 0.5, 0, 0.3281]], "relaxed_in": "r²SCAN", "starting_structure": "a calculated one from the Alexandria database"}, "ground_state": {"method": "r²SCAN", "program": "dft", "energy_above_hull_meV_per_atom": 70, "magnetic_order": "none"}, "notes_on_the_results": {"notes": ["By Löwdin's projections, Ag1's d orbitals hold 9.72 electrons, and dxy + dx²−y² − (dxz + dyz)/2 − dz² is +0.02, with z along the axis of Vzz; Ag2's d orbitals hold 9.73 electrons, and dxy + dx²−y² − (dxz + dyz)/2 − dz² is 0.00, with z along the axis of Vzz; Ag3's d orbitals hold 9.72 electrons, and dxy + dx²−y² − (dxz + dyz)/2 − dz² is 0.00, with z along the axis of Vzz. These counts move charge from anions to cations, so they compare only between sites with like neighbours, and to about 0.03 electron. A positive imbalance makes Vzz more positive, but uneven p orbitals, which aren't counted, often outweigh it.", "At Y1 and Y2, a coarser mesh of k-points may change the gradient by up to a quarter, or by 0.04 × 10²¹ V/m² where it is small.", "Where the asymmetry is near 1, Vzz's sign and axis say little."]}, "run_times": {"this_property": ["r²SCAN single point with electric field gradients (11 atoms, 648 k-points): 10 s on 16 vCPUs (AMD EPYC).", "r²SCAN single point with electric field gradients (11 atoms, 320 k-points): 44 s on 4 vCPUs (Intel Xeon).", "r²SCAN single point (11 atoms, 320 k-points): 55 s on 4 vCPUs (Intel Xeon).", "Together these used 9.3 vCPU-minutes."]}}